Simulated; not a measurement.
{"material": "amorphous Ga₀.₆In₀.₄O₁.₅ on GaN", "family": "amorphous insulators on GaN and silicon carbide", "design": {"channel": "GaN", "host": "Ga", "guest": "In", "share": 0.4, "nitrogen": 0}, "what": "one periodic stack of amorphous Ga₀.₆In₀.₄O₁.₅ and GaN(0001), with two interfaces", "formula": "Ga150In20H18N120O84", "method": "Quenched from the melt with the learned potential PET-MAD, and partly relaxed in r²SCAN with the channel's inner planes held. The barriers use this stack's line-up, HSE06 edges for the channel, and dielectric-dependent PBE0 edges for the vibrating glass. The channel is two mirrored halves, whose backs are capped with hydrogen and face each other across a gap.", "check_against_measurements": {"summary": "Barriers for holes were compared with 18 photoemission values from three groups, mostly of simple oxides on GaN. A change of insulator within one group's values was 0.63 eV off, against 1.03 eV for predicting no change, but among the metal oxides alone it was hardly better than predicting no change. Barriers for electrons failed the same check (1.6 eV off, no better than no change), and oxynitrides, the interface's own dipole and the other properties are unchecked.", "properties": {"barrier for holes": {"bar": "missed, with an error in a change of 0.63 eV, where 0.5 was allowed and predicting no change gives 1.03", "least_change_taken_as_resolved": "0.65 eV"}}, "failed": {"barrier for electrons": "an error in a change of 1.63 eV, against a bar of 0.50 and 1.60 for predicting no change"}}, "known_limit": "Against 12 measured cases on GaN and SiC, ten of this method's conduction edges were within about 0.8 eV, as often high as low. MgO's was about 3 eV too low, and that of an oxide of Al and Ti 1.5 eV too high. So a change in the barrier for electrons between insulators was no better than predicting none.", "caveats": ["By our own rule, a cell is partly crystallised if its cations' strongest Bragg peak is over half a perfect crystal's. Glassy ones have 0.15 to 0.4 of it, and some lie between.", "The hybrid's gaps of these glasses can miss those of real films by about 2 eV either way. Silica's is 9.9 eV against a measured 8.9 (Afanas'ev and Stesmans, 2000), and MgO's barriers on GaN are 2.3 eV for holes and 0.1 for electrons, against a measured 1.2 and 2.8 (Supardan and colleagues, 2019)."], "against_photoemission": "This very pair wasn't compared. In the check's Ga₂O₃ on GaN, the insulator's conduction edge over the channel's valence edge is 0.38 eV below one group's measured value, and the barrier for holes is within 0.1 eV of one group's measured value. This design may miss by another amount.", "quench_ps": 13.8, "partly_crystallised": false, "strongest_bragg_peak_of_the_cations": 0.245, "barriers_ev": {"electrons": -0.755, "holes": 1.229}, "r2scan_gap_at_one_k_point_ev": 1.765, "largest_force_left_ev_angstrom": 0.09, "structure_from_learned_potential": {"lattice_angstrom": [[9.567, 5.524, 0.0], [-9.567, 5.524, 0.0], [0.0, 0.0, 47.185]], "sites_fractional": [["Ga", 0.004, 0.503, 0.5983], ["Ga", 0.1655, 0.8306, 0.5947], ["Ga", 0.0034, 0.0031, 0.5931], ["Ga", 0.1699, 0.3314, 0.5952], ["Ga", 0.333, 0.6631, 0.5941], ["Ga", 0.3345, 0.1656, 0.5937], ["Ga", 0.4966, 0.4979, 0.594], ["Ga", 0.6655, 0.8358, 0.5945], ["Ga", 0.4996, 0.9966, 0.5943], ["Ga", 0.664, 0.3328, 0.596], ["Ga", 0.8327, 0.6689, 0.5949], ["Ga", 0.8337, 0.1682, 0.5945], ["N", 0.1658, 0.6643, 0.5816], ["N", 0.3323, 0.997, 0.5809], ["N", 0.1698, 0.1679, 0.5798], ["N", 0.3326, 0.498, 0.5802], ["N", 0.4983, 0.8306, 0.5802], ["N", 0.5016, 0.3343, 0.5808], ["N", 0.6639, 0.6665, 0.5813], ["N", 0.8333, 0.001, 0.581], ["N", 0.6652, 0.1674, 0.5815], ["N", 0.8349, 0.4997, 0.5831], ["N", 0.0005, 0.8333, 0.5806], ["N", 0.0033, 0.3367, 0.5825], ["Ga", 0.166, 0.6658, 0.5401], ["Ga", 0.333, 0.9993, 0.5398], ["Ga", 0.1673, 0.1673, 0.5392], ["Ga", 0.3331, 0.4995, 0.5394], ["Ga", 0.4997, 0.8328, 0.5395], ["Ga", 0.5006, 0.3336, 0.5397], ["Ga", 0.6663, 0.6668, 0.5399], ["Ga", 0.8332, 0.0001, 0.5397], ["Ga", 0.6663, 0.1669, 0.54], ["Ga", 0.8341, 0.4998, 0.5408], ["Ga", 0.0002, 0.8333, 0.5396], ["Ga", 0.0011, 0.3347, 0.5406], ["N", 0.0, 0.5, 0.526], ["N", 0.1667, 0.8333, 0.526], ["N", 0.0, 0.0, 0.526], ["N", 0.1667, 0.3333, 0.526], ["N", 0.3333, 0.6667, 0.526], ["N", 0.3333, 0.1667, 0.526], ["N", 0.5, 0.5, 0.526], ["N", 0.6667, 0.8333, 0.526], ["N", 0.5, 0.0, 0.526], ["N", 0.6667, 0.3333, 0.526], ["N", 0.8333, 0.6667, 0.526], ["N", 0.8333, 0.1667, 0.526], ["Ga", 0.0, 0.5, 0.4845], ["Ga", 0.1667, 0.8333, 0.4845], ["Ga", 0.0, 0.0, 0.4845], ["Ga", 0.1667, 0.3333, 0.4845], ["Ga", 0.3333, 0.6667, 0.4845], ["Ga", 0.3333, 0.1667, 0.4845], ["Ga", 0.5, 0.5, 0.4845], ["Ga", 0.6667, 0.8333, 0.4845], ["Ga", 0.5, 0.0, 0.4845], ["Ga", 0.6667, 0.3333, 0.4845], ["Ga", 0.8333, 0.6667, 0.4845], ["Ga", 0.8333, 0.1667, 0.4845], ["N", 0.1667, 0.6667, 0.471], ["N", 0.3333, 1.0, 0.471], ["N", 0.1667, 0.1667, 0.471], ["N", 0.3333, 0.5, 0.471], ["N", 0.5, 0.8333, 0.471], ["N", 0.5, 0.3333, 0.471], ["N", 0.6667, 0.6667, 0.471], ["N", 0.8333, 1.0, 0.471], ["N", 0.6667, 0.1667, 0.471], ["N", 0.8333, 0.5, 0.471], ["N", 0.0, 0.8333, 0.471], ["N", 1.0, 0.3333, 0.471], ["Ga", 0.1667, 0.6667, 0.4295], ["Ga", 0.3333, 1.0, 0.4295], ["Ga", 0.1667, 0.1667, 0.4295], ["Ga", 0.3333, 0.5, 0.4295], ["Ga", 0.5, 0.8333, 0.4295], ["Ga", 0.5, 0.3333, 0.4295], ["Ga", 0.6667, 0.6667, 0.4295], ["Ga", 0.8333, 1.0, 0.4295], ["Ga", 0.6667, 0.1667, 0.4295], ["Ga", 0.8333, 0.5, 0.4295], ["Ga", 0.0, 0.8333, 0.4295], ["Ga", 1.0, 0.3333, 0.4295], ["N", 0.0, 0.5, 0.4159], ["N", 0.1667, 0.8333, 0.4159], ["N", 0.0, 0.0, 0.4159], ["N", 0.1667, 0.3333, 0.4159], ["N", 0.3333, 0.6667, 0.4159], ["N", 0.3333, 0.1667, 0.4159], ["N", 0.5, 0.5, 0.4159], ["N", 0.6667, 0.8333, 0.4159], ["N", 0.5, 0.0, 0.4159], ["N", 0.6667, 0.3333, 0.4159], ["N", 0.8333, 0.6667, 0.4159], ["N", 0.8333, 0.1667, 0.4159], ["Ga", 0.0, 0.5, 0.3745], ["Ga", 0.1667, 0.8333, 0.3745], ["Ga", 0.0, 0.0, 0.3745], ["Ga", 0.1667, 0.3333, 0.3745], ["Ga", 0.3333, 0.6667, 0.3745], ["Ga", 0.3333, 0.1667, 0.3745], ["Ga", 0.5, 0.5, 0.3745], ["Ga", 0.6667, 0.8333, 0.3745], ["Ga", 0.5, 0.0, 0.3745], ["Ga", 0.6667, 0.3333, 0.3745], ["Ga", 0.8333, 0.6667, 0.3745], ["Ga", 0.8333, 0.1667, 0.3745], ["N", 0.1667, 0.6667, 0.3609], ["N", 0.3333, 1.0, 0.3609], ["N", 0.1667, 0.1667, 0.3609], ["N", 0.3333, 0.5, 0.3609], ["N", 0.5, 0.8333, 0.3609], ["N", 0.5, 0.3333, 0.3609], ["N", 0.6667, 0.6667, 0.3609], ["N", 0.8333, 1.0, 0.3609], ["N", 0.6667, 0.1667, 0.3609], ["N", 0.8333, 0.5, 0.3609], ["N", 0.0, 0.8333, 0.3609], ["N", 1.0, 0.3333, 0.3609], ["H", 0.3333, 1.0, 0.3393], ["H", 0.1667, 0.1667, 0.3393], ["H", 0.3333, 0.5, 0.3393], ["H", 0.5, 0.8333, 0.3393], ["H", 0.6667, 0.6667, 0.3393], ["H", 0.6667, 0.1667, 0.3393], ["H", 0.8333, 0.5, 0.3393], ["H", 0.0, 0.8333, 0.3393], ["H", 1.0, 0.3333, 0.3393], ["Ga", 0.998, 0.4953, 0.9993], ["Ga", 0.1634, 0.8299, 0.0001], ["Ga", 0.995, 0.9981, 0.0002], ["Ga", 0.1618, 0.3276, 0.001], ["Ga", 0.3256, 0.6611, 0.9991], ["Ga", 0.33, 0.1635, 0.9997], ["Ga", 0.4977, 0.497, 0.0009], ["Ga", 0.6628, 0.8324, 0.0021], ["Ga", 0.4905, 0.9941, 0.0002], ["Ga", 0.6637, 0.3326, 0.0025], ["Ga", 0.8328, 0.6665, 0.9996], ["Ga", 0.8257, 0.1636, 0.9998], ["N", 0.1609, 0.6624, 0.0137], ["N", 0.3275, 0.9976, 0.0139], ["N", 0.1639, 0.1627, 0.0138], ["N", 0.3302, 0.4973, 0.013], ["N", 0.4923, 0.8274, 0.0138], ["N", 0.4953, 0.3303, 0.0143], ["N", 0.6652, 0.6647, 0.0139], ["N", 0.83, 0.0004, 0.0139], ["N", 0.6586, 0.1617, 0.014], ["N", 0.8341, 0.5008, 0.0134], ["N", 0.9976, 0.8324, 0.0134], ["N", 0.9942, 0.328, 0.0139], ["Ga", 0.1659, 0.666, 0.0548], ["Ga", 0.3327, 0.9999, 0.055], ["Ga", 0.1666, 0.166, 0.055], ["Ga", 0.3332, 0.5002, 0.0547], ["Ga", 0.4984, 0.8323, 0.055], ["Ga", 0.499, 0.3327, 0.0554], ["Ga", 0.667, 0.6663, 0.0551], ["Ga", 0.8335, 0.0007, 0.0551], ["Ga", 0.6656, 0.1655, 0.0551], ["Ga", 0.8345, 0.501, 0.0549], ["Ga", 1.0, 0.8333, 0.0548], ["Ga", 0.999, 0.3327, 0.0549], ["N", 0.0, 0.5, 0.0686], ["N", 0.1667, 0.8333, 0.0686], ["N", 0.0, 0.0, 0.0686], ["N", 0.1667, 0.3333, 0.0686], ["N", 0.3333, 0.6667, 0.0686], ["N", 0.3333, 0.1667, 0.0686], ["N", 0.5, 0.5, 0.0686], ["N", 0.6667, 0.8333, 0.0686], ["N", 0.5, 0.0, 0.0686], ["N", 0.6667, 0.3333, 0.0686], ["N", 0.8333, 0.6667, 0.0686], ["N", 0.8333, 0.1667, 0.0686], ["Ga", 0.0, 0.5, 0.1101], ["Ga", 0.1667, 0.8333, 0.1101], ["Ga", 0.0, 0.0, 0.1101], ["Ga", 0.1667, 0.3333, 0.1101], ["Ga", 0.3333, 0.6667, 0.1101], ["Ga", 0.3333, 0.1667, 0.1101], ["Ga", 0.5, 0.5, 0.1101], ["Ga", 0.6667, 0.8333, 0.1101], ["Ga", 0.5, 0.0, 0.1101], ["Ga", 0.6667, 0.3333, 0.1101], ["Ga", 0.8333, 0.6667, 0.1101], ["Ga", 0.8333, 0.1667, 0.1101], ["N", 0.1667, 0.6667, 0.1237], ["N", 0.3333, 1.0, 0.1237], ["N", 0.1667, 0.1667, 0.1237], ["N", 0.3333, 0.5, 0.1237], ["N", 0.5, 0.8333, 0.1237], ["N", 0.5, 0.3333, 0.1237], ["N", 0.6667, 0.6667, 0.1237], ["N", 0.8333, 1.0, 0.1237], ["N", 0.6667, 0.1667, 0.1237], ["N", 0.8333, 0.5, 0.1237], ["N", 0.0, 0.8333, 0.1237], ["N", 1.0, 0.3333, 0.1237], ["Ga", 0.1667, 0.6667, 0.1651], ["Ga", 0.3333, 1.0, 0.1651], ["Ga", 0.1667, 0.1667, 0.1651], ["Ga", 0.3333, 0.5, 0.1651], ["Ga", 0.5, 0.8333, 0.1651], ["Ga", 0.5, 0.3333, 0.1651], ["Ga", 0.6667, 0.6667, 0.1651], ["Ga", 0.8333, 1.0, 0.1651], ["Ga", 0.6667, 0.1667, 0.1651], ["Ga", 0.8333, 0.5, 0.1651], ["Ga", 0.0, 0.8333, 0.1651], ["Ga", 1.0, 0.3333, 0.1651], ["N", 0.0, 0.5, 0.1787], ["N", 0.1667, 0.8333, 0.1787], ["N", 0.0, 0.0, 0.1787], ["N", 0.1667, 0.3333, 0.1787], ["N", 0.3333, 0.6667, 0.1787], ["N", 0.3333, 0.1667, 0.1787], ["N", 0.5, 0.5, 0.1787], ["N", 0.6667, 0.8333, 0.1787], ["N", 0.5, 0.0, 0.1787], ["N", 0.6667, 0.3333, 0.1787], ["N", 0.8333, 0.6667, 0.1787], ["N", 0.8333, 0.1667, 0.1787], ["Ga", 0.0, 0.5, 0.2202], ["Ga", 0.1667, 0.8333, 0.2202], ["Ga", 0.0, 0.0, 0.2202], ["Ga", 0.1667, 0.3333, 0.2202], ["Ga", 0.3333, 0.6667, 0.2202], ["Ga", 0.3333, 0.1667, 0.2202], ["Ga", 0.5, 0.5, 0.2202], ["Ga", 0.6667, 0.8333, 0.2202], ["Ga", 0.5, 0.0, 0.2202], ["Ga", 0.6667, 0.3333, 0.2202], ["Ga", 0.8333, 0.6667, 0.2202], ["Ga", 0.8333, 0.1667, 0.2202], ["N", 0.1667, 0.6667, 0.2337], ["N", 0.3333, 1.0, 0.2337], ["N", 0.1667, 0.1667, 0.2337], ["N", 0.3333, 0.5, 0.2337], ["N", 0.5, 0.8333, 0.2337], ["N", 0.5, 0.3333, 0.2337], ["N", 0.6667, 0.6667, 0.2337], ["N", 0.8333, 1.0, 0.2337], ["N", 0.6667, 0.1667, 0.2337], ["N", 0.8333, 0.5, 0.2337], ["N", 0.0, 0.8333, 0.2337], ["N", 1.0, 0.3333, 0.2337], ["H", 0.3333, 1.0, 0.2554], ["H", 0.1667, 0.1667, 0.2554], ["H", 0.3333, 0.5, 0.2554], ["H", 0.5, 0.8333, 0.2554], ["H", 0.6667, 0.6667, 0.2554], ["H", 0.6667, 0.1667, 0.2554], ["H", 0.8333, 0.5, 0.2554], ["H", 0.0, 0.8333, 0.2554], ["H", 1.0, 0.3333, 0.2554], ["O", 0.155, 0.0577, 0.9173], ["Ga", 0.873, 0.515, 0.7844], ["O", 0.7598, 0.5034, 0.8696], ["O", 0.5725, 0.9532, 0.8501], ["O", 0.7507, 0.1829, 0.7421], ["O", 0.3468, 0.1835, 0.9604], ["In", 0.3694, 0.525, 0.7791], ["Ga", 0.1432, 0.8095, 0.8771], ["In", 0.3361, 0.1401, 0.7125], ["O", 0.0336, 0.1429, 0.6779], ["Ga", 0.1969, 0.1776, 0.7741], ["Ga", 0.1533, 0.4668, 0.9403], ["In", 0.5697, 0.8136, 0.8813], ["O", 0.4913, 0.4924, 0.6342], ["O", 0.0523, 0.1982, 0.7866], ["Ga", 0.6211, 0.3306, 0.8901], ["Ga", 0.3171, 0.803, 0.9402], ["In", 0.0603, 0.7109, 0.7271], ["O", 0.4759, 0.2046, 0.7515], ["In", 0.825, 0.3359, 0.6578], ["Ga", 0.2307, 0.5188, 0.8816], ["Ga", 0.1998, 0.5026, 0.7161], ["Ga", 0.1299, 0.6664, 0.6632], ["O", 0.221, 0.4159, 0.6867], ["O", 0.9401, 0.0375, 0.7318], ["In", 0.3478, 0.9969, 0.6573], ["Ga", 0.1548, 0.6195, 0.8172], ["O", 0.3338, 0.6451, 0.633], ["O", 0.1084, 0.5383, 0.9068], ["O", 0.4615, 0.8124, 0.9177], ["O", 0.6738, 0.3508, 0.9635], ["O", 0.9429, 0.8051, 0.8423], ["O", 0.8062, 0.1948, 0.6906], ["O", 0.6796, 0.7983, 0.7387], ["In", 0.8317, 0.9128, 0.8309], ["O", 0.8649, 0.2714, 0.8613], ["O", 0.1955, 0.7679, 0.7941], ["Ga", 0.6922, 0.1211, 0.8693], ["O", 0.1868, 0.0161, 0.6771], ["Ga", 0.5138, 0.3296, 0.9448], ["O", 0.0072, 0.2251, 0.915], ["O", 0.2447, 0.5249, 0.8099], ["O", 0.7948, 0.1551, 0.8006], ["O", 0.8002, 0.8815, 0.7885], ["Ga", 0.816, 0.691, 0.8706], ["Ga", 0.805, 0.5779, 0.6965], ["O", 0.4989, 0.947, 0.7382], ["In", 0.8536, 0.0733, 0.767], ["Ga", 0.3224, 0.0661, 0.9246], ["O", 0.1541, 0.8173, 0.6341], ["In", 0.6455, 0.1815, 0.7784], ["O", 0.4609, 0.9603, 0.9618], ["Ga", 0.5162, 0.3528, 0.6561], ["O", 0.9414, 0.5114, 0.749], ["O", 0.1521, 0.3181, 0.9622], ["In", 0.0175, 0.8454, 0.9371], ["O", 0.1086, 0.5856, 0.7015], ["O", 0.1249, 0.3716, 0.8584], ["O", 0.4759, 0.6639, 0.6776], ["O", 0.7825, 0.3487, 0.909], ["O", 0.7227, 0.025, 0.898], ["In", 0.4279, 0.0163, 0.8398], ["Ga", 0.9899, 0.2106, 0.8777], ["O", 0.8527, 0.7063, 0.7286], ["O", 0.339, 0.6082, 0.7418], ["O", 0.9867, 0.4569, 0.9603], ["O", 0.208, 0.3318, 0.6332], ["O", 0.611, 0.9343, 0.686], ["Ga", 0.8133, 0.3276, 0.9457], ["O", 0.9935, 0.001, 0.9611], ["O", 0.656, 0.3372, 0.6362], ["O", 0.2073, 0.9138, 0.732], ["Ga", 0.4726, 0.8143, 0.6546], ["In", 0.3358, 0.9495, 0.7653], ["O", 0.5271, 0.4998, 0.9617], ["In", 0.936, 0.4772, 0.8779], ["O", 0.1676, 0.8273, 0.9609], ["Ga", 0.4649, 0.5301, 0.9022], ["O", 0.8309, 0.18, 0.633], ["Ga", 0.617, 0.0818, 0.7086], ["O", 0.6849, 0.3814, 0.7885], ["Ga", 0.5239, 0.3663, 0.772], ["Ga", 0.1915, 0.1764, 0.6551], ["O", 0.2239, 0.216, 0.7352], ["Ga", 0.8375, 0.864, 0.7167], ["In", 0.4997, 0.7748, 0.7179], ["O", 0.363, 0.2878, 0.6791], ["O", 0.3566, 0.3328, 0.7883], ["In", 0.0735, 0.8501, 0.8092], ["O", 0.472, 0.0339, 0.7983], ["O", 0.0076, 0.5105, 0.639], ["O", 0.8344, 0.6923, 0.96], ["O", 0.3142, 0.8015, 0.6751], ["O", 0.4162, 0.6055, 0.871], ["O", 0.3505, 0.1685, 0.6325], ["O", 0.787, 0.1593, 0.9609], ["Ga", 0.0938, 0.1615, 0.9384], ["O", 0.6523, 0.8466, 0.6339], ["O", 0.6379, 0.5163, 0.6808], ["In", 0.6359, 0.9788, 0.9387], ["O", 0.1249, 0.6487, 0.8569], ["O", 0.661, 0.8285, 0.9632], ["O", 0.6388, 0.6836, 0.9109], ["O", 0.9699, 0.4758, 0.8119], ["O", 0.5145, 0.3973, 0.9073], ["O", 0.4954, 0.1275, 0.6903], ["In", 0.0028, 0.8598, 0.655], ["Ga", 0.887, 0.3496, 0.7237], ["O", 0.8876, 0.6888, 0.7859], ["O", 0.7056, 0.7653, 0.8595], ["In", 0.8216, 0.0402, 0.6633], ["O", 0.1984, 0.023, 0.7862], ["O", 0.826, 0.8547, 0.6786], ["O", 0.0472, 0.3386, 0.7316], ["O", 0.4871, 0.9684, 0.6327], ["O", 0.2856, 0.4547, 0.9151], ["O", 0.8289, 0.6979, 0.6328], ["O", 0.259, 0.8831, 0.9097], ["O", 0.2786, 0.6381, 0.9605], ["O", 0.8072, 0.4163, 0.6981], ["O", 0.2247, 0.9373, 0.8486], ["In", 0.6557, 0.6796, 0.6554], ["Ga", 0.3279, 0.4948, 0.6552], ["O", 0.5743, 0.1946, 0.8626], ["In", 0.9983, 0.293, 0.8192], ["O", 0.9713, 0.7479, 0.8966], ["Ga", 0.0795, 0.2077, 0.7132], ["Ga", 0.7499, 0.7162, 0.767], ["O", 0.9611, 0.1046, 0.8461], ["O", 0.9858, 0.7021, 0.6823], ["Ga", 0.6663, 0.6769, 0.9483], ["O", 0.5755, 0.5571, 0.7712], ["O", 0.0256, 0.0286, 0.6314], ["O", 0.5077, 0.1795, 0.9197]]}, "structure_after_r2scan": {"lattice_angstrom": [[9.567, 5.524, 0.0], [-9.567, 5.524, 0.0], [0.0, 0.0, 47.185]], "sites_fractional": [["Ga", 0.007, 0.5048, 0.5978], ["Ga", 0.1689, 0.8326, 0.5942], ["Ga", 0.0055, 0.0051, 0.593], ["Ga", 0.173, 0.3335, 0.5953], ["Ga", 0.3358, 0.6647, 0.5941], ["Ga", 0.3366, 0.1669, 0.5932], ["Ga", 0.4998, 0.4998, 0.594], ["Ga", 0.668, 0.8376, 0.5941], ["Ga", 0.5024, 0.9984, 0.5939], ["Ga", 0.6669, 0.3346, 0.5958], ["Ga", 0.8359, 0.6711, 0.5947], ["Ga", 0.8363, 0.17, 0.5943], ["N", 0.169, 0.6661, 0.5815], ["N", 0.3353, 0.9988, 0.5806], ["N", 0.172, 0.1699, 0.5798], ["N", 0.3357, 0.5, 0.5803], ["N", 0.5005, 0.8319, 0.5802], ["N", 0.5042, 0.3362, 0.5809], ["N", 0.6669, 0.6684, 0.5813], ["N", 0.8357, 0.0029, 0.5809], ["N", 0.6679, 0.1694, 0.5813], ["N", 0.8376, 0.5016, 0.583], ["N", 0.0037, 0.8357, 0.5806], ["N", 0.0064, 0.3385, 0.5824], ["Ga", 0.1665, 0.666, 0.54], ["Ga", 0.3334, 0.9995, 0.5395], ["Ga", 0.1676, 0.1677, 0.5392], ["Ga", 0.3335, 0.4997, 0.5395], ["Ga", 0.4998, 0.8329, 0.5394], ["Ga", 0.501, 0.334, 0.5396], ["Ga", 0.6666, 0.6669, 0.5399], ["Ga", 0.8335, 0.0004, 0.5396], ["Ga", 0.6666, 0.1673, 0.5399], ["Ga", 0.8343, 0.5, 0.5407], ["Ga", 0.0006, 0.8336, 0.5396], ["Ga", 0.0016, 0.3349, 0.5405], ["N", 0.0, 0.5, 0.526], ["N", 0.1667, 0.8333, 0.526], ["N", 0.0, 0.0, 0.526], ["N", 0.1667, 0.3333, 0.526], ["N", 0.3333, 0.6667, 0.526], ["N", 0.3333, 0.1667, 0.526], ["N", 0.5, 0.5, 0.526], ["N", 0.6667, 0.8333, 0.526], ["N", 0.5, 0.0, 0.526], ["N", 0.6667, 0.3333, 0.526], ["N", 0.8333, 0.6667, 0.526], ["N", 0.8333, 0.1667, 0.526], ["Ga", 0.0, 0.5, 0.4845], ["Ga", 0.1667, 0.8333, 0.4845], ["Ga", 0.0, 0.0, 0.4845], ["Ga", 0.1667, 0.3333, 0.4845], ["Ga", 0.3333, 0.6667, 0.4845], ["Ga", 0.3333, 0.1667, 0.4845], ["Ga", 0.5, 0.5, 0.4845], ["Ga", 0.6667, 0.8333, 0.4845], ["Ga", 0.5, 0.0, 0.4845], ["Ga", 0.6667, 0.3333, 0.4845], ["Ga", 0.8333, 0.6667, 0.4845], ["Ga", 0.8333, 0.1667, 0.4845], ["N", 0.1667, 0.6667, 0.471], ["N", 0.3333, 1.0, 0.471], ["N", 0.1667, 0.1667, 0.471], ["N", 0.3333, 0.5, 0.471], ["N", 0.5, 0.8333, 0.471], ["N", 0.5, 0.3333, 0.471], ["N", 0.6667, 0.6667, 0.471], ["N", 0.8333, 1.0, 0.471], ["N", 0.6667, 0.1667, 0.471], ["N", 0.8333, 0.5, 0.471], ["N", 0.0, 0.8333, 0.471], ["N", 1.0, 0.3333, 0.471], ["Ga", 0.1667, 0.6667, 0.4295], ["Ga", 0.3333, 1.0, 0.4295], ["Ga", 0.1667, 0.1667, 0.4295], ["Ga", 0.3333, 0.5, 0.4295], ["Ga", 0.5, 0.8333, 0.4295], ["Ga", 0.5, 0.3333, 0.4295], ["Ga", 0.6667, 0.6667, 0.4295], ["Ga", 0.8333, 1.0, 0.4295], ["Ga", 0.6667, 0.1667, 0.4295], ["Ga", 0.8333, 0.5, 0.4295], ["Ga", 0.0, 0.8333, 0.4295], ["Ga", 1.0, 0.3333, 0.4295], ["N", 0.0, 0.5, 0.4159], ["N", 0.1667, 0.8333, 0.4159], ["N", 0.0, 0.0, 0.4159], ["N", 0.1667, 0.3333, 0.4159], ["N", 0.3333, 0.6667, 0.4159], ["N", 0.3333, 0.1667, 0.4159], ["N", 0.5, 0.5, 0.4159], ["N", 0.6667, 0.8333, 0.4159], ["N", 0.5, 0.0, 0.4159], ["N", 0.6667, 0.3333, 0.4159], ["N", 0.8333, 0.6667, 0.4159], ["N", 0.8333, 0.1667, 0.4159], ["Ga", 0.0, 0.5, 0.3745], ["Ga", 0.1667, 0.8333, 0.3745], ["Ga", 0.0, 0.0, 0.3745], ["Ga", 0.1667, 0.3333, 0.3745], ["Ga", 0.3333, 0.6667, 0.3745], ["Ga", 0.3333, 0.1667, 0.3745], ["Ga", 0.5, 0.5, 0.3745], ["Ga", 0.6667, 0.8333, 0.3745], ["Ga", 0.5, 0.0, 0.3745], ["Ga", 0.6667, 0.3333, 0.3745], ["Ga", 0.8333, 0.6667, 0.3745], ["Ga", 0.8333, 0.1667, 0.3745], ["N", 0.1667, 0.6667, 0.3609], ["N", 0.3333, 1.0, 0.3609], ["N", 0.1667, 0.1667, 0.3609], ["N", 0.3333, 0.5, 0.3609], ["N", 0.5, 0.8333, 0.3609], ["N", 0.5, 0.3333, 0.3609], ["N", 0.6667, 0.6667, 0.3609], ["N", 0.8333, 1.0, 0.3609], ["N", 0.6667, 0.1667, 0.3609], ["N", 0.8333, 0.5, 0.3609], ["N", 0.0, 0.8333, 0.3609], ["N", 1.0, 0.3333, 0.3609], ["H", 0.3333, 1.0, 0.3393], ["H", 0.1667, 0.1667, 0.3393], ["H", 0.3333, 0.5, 0.3393], ["H", 0.5, 0.8333, 0.3393], ["H", 0.6667, 0.6667, 0.3393], ["H", 0.6667, 0.1667, 0.3393], ["H", 0.8333, 0.5, 0.3393], ["H", 0.0, 0.8333, 0.3393], ["H", 1.0, 0.3333, 0.3393], ["Ga", 0.0001, 0.4968, 0.9991], ["Ga", 0.1655, 0.8318, 0.9997], ["Ga", 0.997, 0.0002, 0.9999], ["Ga", 0.164, 0.3297, 0.0007], ["Ga", 0.3275, 0.663, 0.999], ["Ga", 0.3325, 0.1659, 0.9996], ["Ga", 0.4999, 0.4991, 0.0006], ["Ga", 0.6643, 0.8339, 0.0021], ["Ga", 0.4924, 0.9963, 0.0], ["Ga", 0.6657, 0.3344, 0.0021], ["Ga", 0.8354, 0.6686, 0.9994], ["Ga", 0.8279, 0.1655, 0.9998], ["N", 0.1628, 0.6642, 0.0135], ["N", 0.3293, 0.9994, 0.0137], ["N", 0.1661, 0.1647, 0.0135], ["N", 0.3324, 0.4992, 0.0129], ["N", 0.494, 0.8294, 0.0137], ["N", 0.4977, 0.3325, 0.0141], ["N", 0.6675, 0.6665, 0.0137], ["N", 0.8318, 0.002, 0.0138], ["N", 0.6607, 0.1637, 0.0139], ["N", 0.8361, 0.5026, 0.0132], ["N", 0.9998, 0.8345, 0.0132], ["N", 0.9967, 0.3296, 0.0138], ["Ga", 0.166, 0.6663, 0.0548], ["Ga", 0.3328, 0.0001, 0.0549], ["Ga", 0.1668, 0.1664, 0.0549], ["Ga", 0.3333, 0.5004, 0.0547], ["Ga", 0.4985, 0.8326, 0.055], ["Ga", 0.4993, 0.333, 0.0553], ["Ga", 0.6672, 0.6665, 0.0551], ["Ga", 0.8338, 0.001, 0.0551], ["Ga", 0.6657, 0.1657, 0.0551], ["Ga", 0.8347, 0.5012, 0.0548], ["Ga", 0.0002, 0.8335, 0.0547], ["Ga", 0.9993, 0.3329, 0.0549], ["N", 0.0, 0.5, 0.0686], ["N", 0.1667, 0.8333, 0.0686], ["N", 0.0, 0.0, 0.0686], ["N", 0.1667, 0.3333, 0.0686], ["N", 0.3333, 0.6667, 0.0686], ["N", 0.3333, 0.1667, 0.0686], ["N", 0.5, 0.5, 0.0686], ["N", 0.6667, 0.8333, 0.0686], ["N", 0.5, 0.0, 0.0686], ["N", 0.6667, 0.3333, 0.0686], ["N", 0.8333, 0.6667, 0.0686], ["N", 0.8333, 0.1667, 0.0686], ["Ga", 0.0, 0.5, 0.1101], ["Ga", 0.1667, 0.8333, 0.1101], ["Ga", 0.0, 0.0, 0.1101], ["Ga", 0.1667, 0.3333, 0.1101], ["Ga", 0.3333, 0.6667, 0.1101], ["Ga", 0.3333, 0.1667, 0.1101], ["Ga", 0.5, 0.5, 0.1101], ["Ga", 0.6667, 0.8333, 0.1101], ["Ga", 0.5, 0.0, 0.1101], ["Ga", 0.6667, 0.3333, 0.1101], ["Ga", 0.8333, 0.6667, 0.1101], ["Ga", 0.8333, 0.1667, 0.1101], ["N", 0.1667, 0.6667, 0.1237], ["N", 0.3333, 1.0, 0.1237], ["N", 0.1667, 0.1667, 0.1237], ["N", 0.3333, 0.5, 0.1237], ["N", 0.5, 0.8333, 0.1237], ["N", 0.5, 0.3333, 0.1237], ["N", 0.6667, 0.6667, 0.1237], ["N", 0.8333, 1.0, 0.1237], ["N", 0.6667, 0.1667, 0.1237], ["N", 0.8333, 0.5, 0.1237], ["N", 0.0, 0.8333, 0.1237], ["N", 1.0, 0.3333, 0.1237], ["Ga", 0.1667, 0.6667, 0.1651], ["Ga", 0.3333, 1.0, 0.1651], ["Ga", 0.1667, 0.1667, 0.1651], ["Ga", 0.3333, 0.5, 0.1651], ["Ga", 0.5, 0.8333, 0.1651], ["Ga", 0.5, 0.3333, 0.1651], ["Ga", 0.6667, 0.6667, 0.1651], ["Ga", 0.8333, 1.0, 0.1651], ["Ga", 0.6667, 0.1667, 0.1651], ["Ga", 0.8333, 0.5, 0.1651], ["Ga", 0.0, 0.8333, 0.1651], ["Ga", 1.0, 0.3333, 0.1651], ["N", 0.0, 0.5, 0.1787], ["N", 0.1667, 0.8333, 0.1787], ["N", 0.0, 0.0, 0.1787], ["N", 0.1667, 0.3333, 0.1787], ["N", 0.3333, 0.6667, 0.1787], ["N", 0.3333, 0.1667, 0.1787], ["N", 0.5, 0.5, 0.1787], ["N", 0.6667, 0.8333, 0.1787], ["N", 0.5, 0.0, 0.1787], ["N", 0.6667, 0.3333, 0.1787], ["N", 0.8333, 0.6667, 0.1787], ["N", 0.8333, 0.1667, 0.1787], ["Ga", 0.0, 0.5, 0.2202], ["Ga", 0.1667, 0.8333, 0.2202], ["Ga", 0.0, 0.0, 0.2202], ["Ga", 0.1667, 0.3333, 0.2202], ["Ga", 0.3333, 0.6667, 0.2202], ["Ga", 0.3333, 0.1667, 0.2202], ["Ga", 0.5, 0.5, 0.2202], ["Ga", 0.6667, 0.8333, 0.2202], ["Ga", 0.5, 0.0, 0.2202], ["Ga", 0.6667, 0.3333, 0.2202], ["Ga", 0.8333, 0.6667, 0.2202], ["Ga", 0.8333, 0.1667, 0.2202], ["N", 0.1667, 0.6667, 0.2337], ["N", 0.3333, 1.0, 0.2337], ["N", 0.1667, 0.1667, 0.2337], ["N", 0.3333, 0.5, 0.2337], ["N", 0.5, 0.8333, 0.2337], ["N", 0.5, 0.3333, 0.2337], ["N", 0.6667, 0.6667, 0.2337], ["N", 0.8333, 1.0, 0.2337], ["N", 0.6667, 0.1667, 0.2337], ["N", 0.8333, 0.5, 0.2337], ["N", 0.0, 0.8333, 0.2337], ["N", 1.0, 0.3333, 0.2337], ["H", 0.3333, 1.0, 0.2554], ["H", 0.1667, 0.1667, 0.2554], ["H", 0.3333, 0.5, 0.2554], ["H", 0.5, 0.8333, 0.2554], ["H", 0.6667, 0.6667, 0.2554], ["H", 0.6667, 0.1667, 0.2554], ["H", 0.8333, 0.5, 0.2554], ["H", 0.0, 0.8333, 0.2554], ["H", 1.0, 0.3333, 0.2554], ["O", 0.1611, 0.0629, 0.9173], ["Ga", 0.8922, 0.5324, 0.7842], ["O", 0.7726, 0.5141, 0.8694], ["O", 0.5903, 0.9673, 0.8502], ["O", 0.7651, 0.1932, 0.7421], ["O", 0.3542, 0.1876, 0.9602], ["In", 0.3867, 0.5366, 0.7789], ["Ga", 0.1598, 0.8203, 0.8771], ["In", 0.3508, 0.1478, 0.7124], ["O", 0.0469, 0.1532, 0.6776], ["Ga", 0.2149, 0.1886, 0.7735], ["Ga", 0.1606, 0.4723, 0.9398], ["In", 0.5854, 0.8251, 0.8813], ["O", 0.5002, 0.4986, 0.6344], ["O", 0.0711, 0.2082, 0.7863], ["Ga", 0.6287, 0.3396, 0.8898], ["Ga", 0.3236, 0.8073, 0.94], ["In", 0.076, 0.7224, 0.7262], ["O", 0.4956, 0.2195, 0.7509], ["In", 0.8338, 0.3427, 0.6577], ["Ga", 0.2423, 0.5427, 0.8809], ["Ga", 0.2137, 0.5134, 0.7165], ["Ga", 0.1422, 0.6732, 0.6623], ["O", 0.2378, 0.4226, 0.6881], ["O", 0.9564, 0.0502, 0.7312], ["In", 0.3574, 0.0042, 0.6571], ["Ga", 0.1718, 0.6322, 0.8175], ["O", 0.3391, 0.6491, 0.6333], ["O", 0.1152, 0.5496, 0.9073], ["O", 0.4676, 0.8168, 0.9171], ["O", 0.6786, 0.3536, 0.9631], ["O", 0.9571, 0.815, 0.8412], ["O", 0.8196, 0.2035, 0.6904], ["O", 0.6972, 0.8109, 0.7384], ["In", 0.8527, 0.9309, 0.831], ["O", 0.8804, 0.2818, 0.8617], ["O", 0.2185, 0.7828, 0.7948], ["Ga", 0.7073, 0.1343, 0.8703], ["O", 0.1956, 0.0216, 0.6772], ["Ga", 0.5203, 0.3358, 0.9442], ["O", 0.0181, 0.2349, 0.9145], ["O", 0.2483, 0.5263, 0.8078], ["O", 0.8205, 0.1769, 0.8002], ["O", 0.8139, 0.8961, 0.7887], ["Ga", 0.8309, 0.7022, 0.8695], ["Ga", 0.8182, 0.587, 0.6967], ["O", 0.5148, 0.9557, 0.7378], ["In", 0.8726, 0.0884, 0.7667], ["Ga", 0.3287, 0.072, 0.9253], ["O", 0.1625, 0.8223, 0.6337], ["In", 0.6672, 0.1992, 0.779], ["O", 0.4654, 0.9658, 0.9615], ["Ga", 0.5304, 0.3642, 0.6568], ["O", 0.9585, 0.5236, 0.7488], ["O", 0.1614, 0.3244, 0.9617], ["In", 0.0223, 0.8508, 0.9368], ["O", 0.1231, 0.5943, 0.7009], ["O", 0.1427, 0.3902, 0.8582], ["O", 0.486, 0.6712, 0.6776], ["O", 0.7881, 0.3529, 0.9088], ["O", 0.7314, 0.0332, 0.8988], ["In", 0.4445, 0.0275, 0.8396], ["Ga", 0.011, 0.2282, 0.877], ["O", 0.8693, 0.7179, 0.728], ["O", 0.3553, 0.6191, 0.7418], ["O", 0.9918, 0.459, 0.9601], ["O", 0.2164, 0.3375, 0.6333], ["O", 0.624, 0.9428, 0.6855], ["Ga", 0.8185, 0.3306, 0.9455], ["O", 0.9977, 0.0059, 0.9608], ["O", 0.6631, 0.3419, 0.6361], ["O", 0.2274, 0.9235, 0.7316], ["Ga", 0.4827, 0.8215, 0.6544], ["In", 0.3569, 0.9617, 0.7651], ["O", 0.5328, 0.5038, 0.9615], ["In", 0.9448, 0.4852, 0.8787], ["O", 0.1722, 0.8319, 0.9605], ["Ga", 0.4719, 0.5402, 0.9017], ["O", 0.8367, 0.1851, 0.6328], ["Ga", 0.6316, 0.0909, 0.7082], ["O", 0.7039, 0.3992, 0.7878], ["Ga", 0.542, 0.3803, 0.7714], ["Ga", 0.2023, 0.1811, 0.6547], ["O", 0.2396, 0.225, 0.7346], ["Ga", 0.855, 0.8762, 0.7164], ["In", 0.5162, 0.7843, 0.7176], ["O", 0.3755, 0.2932, 0.6788], ["O", 0.3741, 0.3452, 0.7873], ["In", 0.0938, 0.8646, 0.8089], ["O", 0.4929, 0.0491, 0.7982], ["O", 0.0158, 0.5157, 0.6386], ["O", 0.8398, 0.6968, 0.9596], ["O", 0.3251, 0.8101, 0.6747], ["O", 0.4283, 0.6203, 0.8704], ["O", 0.352, 0.1688, 0.6318], ["O", 0.7929, 0.1626, 0.9607], ["Ga", 0.0986, 0.1664, 0.9382], ["O", 0.6583, 0.8509, 0.6335], ["O", 0.6512, 0.5254, 0.6807], ["In", 0.6402, 0.9819, 0.9389], ["O", 0.1538, 0.6607, 0.8578], ["O", 0.6637, 0.8307, 0.9632], ["O", 0.647, 0.6921, 0.9106], ["O", 0.9854, 0.4939, 0.8124], ["O", 0.524, 0.4086, 0.9067], ["O", 0.5093, 0.1357, 0.6899], ["In", 0.0123, 0.8652, 0.6546], ["Ga", 0.9009, 0.36, 0.7238], ["O", 0.9091, 0.7075, 0.7847], ["O", 0.7248, 0.7821, 0.8594], ["In", 0.8357, 0.0493, 0.6631], ["O", 0.219, 0.0352, 0.7855], ["O", 0.8373, 0.8629, 0.6784], ["O", 0.061, 0.3487, 0.7316], ["O", 0.4943, 0.9736, 0.6322], ["O", 0.2934, 0.4679, 0.914], ["O", 0.8365, 0.7029, 0.6326], ["O", 0.2714, 0.8925, 0.9096], ["O", 0.2844, 0.6429, 0.9603], ["O", 0.8195, 0.425, 0.6982], ["O", 0.2401, 0.9458, 0.8482], ["In", 0.6657, 0.6878, 0.6554], ["Ga", 0.3364, 0.5, 0.6553], ["O", 0.59, 0.2078, 0.8619], ["In", 0.0246, 0.3119, 0.8185], ["O", 0.9851, 0.7572, 0.8957], ["Ga", 0.0982, 0.222, 0.7125], ["Ga", 0.7664, 0.7324, 0.7674], ["O", 0.9877, 0.1221, 0.8456], ["O", 0.9979, 0.7085, 0.6818], ["Ga", 0.6714, 0.681, 0.9481], ["O", 0.5927, 0.5718, 0.7711], ["O", 0.0284, 0.0324, 0.6314], ["O", 0.5125, 0.1872, 0.9187]]}, "definitions": "The barrier for holes is the channel's valence edge less the insulator's, and that for electrons is the insulator's conduction edge less the channel's. By our own rule, the glass's valence edge passes over one filled level for every 20 anions, which in oxides usually puts it 0.2 to 0.7 eV under the highest, and with nitrogen can put it further. Its conduction edge passes over up to as many empty levels that are spread over fewer than ten atoms.", "run_times": ["r²SCAN and HSE06 on the channel's crystal (4 atoms): 11 s on 16 vCPUs (Intel Xeon).", "melt, quench and vibrations of the glass with PET-MAD, 6 runs (120 atoms): 1,058 to 2,500 s each on 4 vCPUs (AMD EPYC, Intel Xeon).", "r²SCAN relaxation of the glass in the DFT code, 6 runs (120 atoms): 243 to 666 s each on 16 vCPUs (Intel Xeon).", "levels of the glass in the DFT code, once with HSE06 and twice with dielectric-dependent PBE0, 6 runs (120 atoms): 557 to 1,065 s each on 16 vCPUs (Intel Xeon).", "melt and quench of the insulator on the channel with PET-MAD, 10 runs (302 atoms): 634 to 1,747 s each on 16 vCPUs (AMD EPYC, Intel Xeon).", "r²SCAN relaxation of the stack in the DFT code, 10 runs (392 atoms): 333 to 2,398 s each on 16 vCPUs (Intel Xeon)."]}